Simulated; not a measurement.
{"formula": "Ir2MoIn", "space_group": "P4/mmm", "property": "electric field gradients and quadrupole couplings", "method": {"name": "r²SCAN", "program": "dft", "known_error": "These runs use's own PAW data, which differ from the ground state's."}, "notes": ["The gradients are for atoms at rest. Vzz is the tensor's principal value of largest size. A coupling is the size of eQVzz/h, for the isotope's tabulated quadrupole moment Q (Stone, IAEA, INDC(NDS)-0833, 2021).", "Spin–orbit coupling is left out, which can move the gradients at and beside Ir and In. In our tests it moved some heavy elements' by next to nothing, and Bi's in Bi₂Se₃ by over half."], "caution": "Some of these results are doubtful; see the notes after them.", "values": {"sites": {"Ir": {"Vzz_1e21_V_per_m2": 12.5, "asymmetry": 0.0, "Vzz_axis": "along c", "isotope": "191Ir", "quadrupole_coupling_size_MHz": 247, "highest_NQR_line_MHz": 124}, "Mo": {"Vzz_1e21_V_per_m2": 1.7, "asymmetry": 0.0, "isotope": "95Mo", "quadrupole_coupling_size_MHz": 0.903, "highest_NQR_line_MHz": 0.271}, "In": {"Vzz_1e21_V_per_m2": -5.53, "asymmetry": 0.0, "isotope": "115In", "quadrupole_coupling_size_MHz": 103, "highest_NQR_line_MHz": 17.2}}}, "structure": {"cell": {"a": 2.867, "c": 7.664}, "sites": [["Ir", "2g", 0, 0, 0.234], ["Mo", "1c", 0.5, 0.5, 0], ["In", "1d", 0.5, 0.5, 0.5]], "relaxed_in": "r²SCAN", "starting_structure": "a calculated one from the Alexandria database"}, "ground_state": {"method": "r²SCAN", "program": "dft", "energy_above_hull_meV_per_atom": 81, "magnetic_order": "none"}, "notes_on_the_results": {"notes": ["By Löwdin's projections in the DFT code, Ir's d orbitals hold 8.01 electrons, and dxy + dx²−y² − (dxz + dyz)/2 − dz² is −0.07, with z along the axis of Vzz. These counts move charge from anions to cations, so they compare only between sites with like neighbours, and to about 0.03 electron. A positive imbalance makes Vzz more positive, but uneven p orbitals, which aren't counted, often outweigh it.", "The gradient at Ir is less sure than the known error says.", "At Mo and In, a coarser mesh of k-points may change the gradient by up to a quarter, or by 0.04 × 10²¹ V/m² where it is small."]}, "run_times": {"this_property": ["r²SCAN single point with electric field gradients (4 atoms, 15,680 k-points): 33 s on 4 vCPUs (AMD EPYC).", "r²SCAN single point with electric field gradients on a coarser k-mesh as a check (4 atoms, 6,174 k-points): 48 s on 4 vCPUs (Intel Xeon).", "r²SCAN single point (4 atoms, 3,072 k-points): 22 s on 4 vCPUs (Intel Xeon).", "Together these used 6.9 vCPU-minutes."]}}